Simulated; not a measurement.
{"formula": "Rb2KAl3F12", "space_group": "R-3m", "property": "electric field gradients and quadrupole couplings", "method": {"name": "r²SCAN", "program": "dft", "known_error": "In our tests on 74 crystals, 83 quadrupole couplings of various elements lay typically 10% from the measured ones, and within 25% four times in five, though small ones can be far off."}, "notes": ["The gradients are for atoms at rest. Vzz is the tensor's principal value of largest size. A coupling is the size of eQVzz/h, for the isotope's tabulated quadrupole moment Q (Stone, IAEA, INDC(NDS)-0833, 2021). A site's number counts its element's sites in the structure's order.", "The remaining notes are on the crystal's structure and ground state.", "The gap of a halide in r²SCAN is typically 25 to 35% too narrow, by our tests."], "structure": {"cell": {"a": 7.041, "c": 17.931}, "sites": [["Rb", "6c", 0, 0, 0.3811], ["K", "3a", 0, 0, 0], ["Al", "9d", 0.5, 0, 0.5], ["F", "18h", 0.1252, 0.8748, 0.1553], ["F", "18h", 0.1471, 0.8529, 0.7367]], "relaxed_in": "r²SCAN", "starting_structure": "a calculated one from the Alexandria database"}, "values": {"sites": {"Rb": {"Vzz_1e21_V_per_m2": -3.19, "asymmetry": 0.0, "isotope": "87Rb", "quadrupole_coupling_size_MHz": 10.3, "highest_NQR_line_MHz": 5.15}, "K": {"Vzz_1e21_V_per_m2": 1.95, "asymmetry": 0.0, "isotope": "39K", "quadrupole_coupling_size_MHz": 2.85, "highest_NQR_line_MHz": 1.42}, "Al": {"Vzz_1e21_V_per_m2": -3.2, "asymmetry": 0.04, "Vzz_axis": "towards a neighbouring F", "isotope": "27Al", "quadrupole_coupling_size_MHz": 11.3, "highest_NQR_line_MHz": 3.4}, "F1": {"Vzz_1e21_V_per_m2": 9.7, "asymmetry": 0.37}, "F2": {"Vzz_1e21_V_per_m2": 6.81, "asymmetry": 0.12}}}, "ground_state": {"method": "r²SCAN", "program": "dft", "energy_above_hull_meV_per_atom": 5, "magnetic_order": "none"}, "notes_on_the_results": {"notes": ["Among the atoms of Al, Vzz lies along 3 different directions.", "By Löwdin's projections, Al's p orbital along the axis of Vzz holds 0.38 electrons, and the two across it 0.37 each on average. These counts move charge from anions to cations, so they compare only between sites with like neighbours, and to about 0.03 electron. In our tests an imbalance of under 0.2 electron followed the gradient poorly."]}, "run_times": {"this_property": ["r²SCAN single point with electric field gradients (18 atoms, 196 k-points): 20 s on 4 vCPUs (Intel Xeon).", "r²SCAN single point (18 atoms, 196 k-points): 24 s on 4 vCPUs (Intel Xeon).", "Together these used 2.9 vCPU-minutes."]}}